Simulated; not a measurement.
{"formula": "CuInV4S8", "space_group": "I-4m2", "property": "altermagnetism and spin splitting", "method": {"name": "r²SCAN", "program": "dft", "known_error": "Its classing of a given order agreed with a second analysis for all 137 antiferromagnets in our tests, so it is as sure as the calculated order and structure."}, "notes": ["These values belong to the calculated collinear order, which may well not be the real one, and another order would have others.", "The remaining notes are on the crystal's structure and ground state.", "r²SCAN can choose the wrong magnetic order, or give one to a crystal that really has none."], "caution": "The crystal's structure or ground state is in some doubt; see the notes after the results.", "values": {"is_altermagnet": false, "largest_spin_moment_within_a_sphere_μB": 1.7, "best_other_order_less_best_altermagnet_meV_per_magnetic_atom": -20}, "structure": {"cell": {"a": 7.218, "c": 9.885}, "sites": [["Cu", "2a", 0, 0, 0], ["In", "2c", 0, 0.5, 0.25], ["V", "8i", 0.2622, 0, 0.3557], ["S", "8i", 0.2189, 0, 0.6123], ["S", "8i", 0.2668, 0, 0.1215]], "relaxed_in": "r²SCAN", "starting_structure": "a calculated one, made by putting other elements into a structure from the Materials Project or the Crystallography Open Database and relaxing it with the learned potential PET-OMat"}, "ground_state": {"method": "r²SCAN", "program": "dft", "energy_above_hull_meV_per_atom": 0, "magnetic_order": "antiferromagnetic", "kind_of_order_is_decided_in_this_method": false}, "notes_on_the_results": {"notes": ["In the calculated order, spins are parallel out to 3.78 Å, and opposed in all of the V–V pairs at 3.91 Å. The real crystal's pattern can be another.", "It isn't an altermagnet, since a translation takes one spin's atoms to the other's, which makes the two spins' bands the same at every k-point. Of the orders that were searched, the best altermagnet lies 20 meV per V higher. That compares the best order of each sort on the structure and k-points of the search's rougher runs, and so leaves out what each gains by relaxing.", "The remaining notes are on the crystal's structure and ground state.", "The crystal's relaxation began in space group F-43m with 14 atoms in the primitive cell, and didn't keep that symmetry.", "The magnetic order is undecided, since the states that were compared may fill their orbitals differently.", "Against the structure on which the magnetic orders were first compared, the lowest one's relaxation strains the crystal by up to 1.9% and shifts atoms by up to 0.11 Å.", "Without a U, the gap in r²SCAN of a compound with moments on an open d shell can be several times too narrow."]}}